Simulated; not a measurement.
{"subject": "Segregation of Pt to the coincidence interface of Cu(111) with two sheets of graphene", "series": ["Guests at the coincidence interface of Cu(111) with two sheets of graphene, in which the guest changes", "Pt at the interfaces of Cu (fcc), in which the other material or the faces that meet changes"], "method": "Plane-wave PAW r²SCAN+rVV10, at a cutoff of 570 eV, with no spin–orbit coupling, zero-point energy or entropy. The periodic cell has 136 sites and one guest for every 0.66 nm² of the interface, 8.7 Å from its images. Its size is fixed, and its second interface, whose atoms are held, is 15.5 Å away across the Cu. The learned potential PET-MAD proposed forms at the interface from 23 starts. r²SCAN+rVV10 relaxed 7 of those forms, mostly the likeliest to be lowest. The perfect crystal, in a cell of 108 sites, was searched likewise. The starts had the guest both on sites and in holes, and an atom that it replaces goes to the perfect crystal. A guest beside a vacancy wasn't tried, and a large one may lie lower there. Nor was it tried on the sites of the C or inside that, where it may lie lower. Relaxations ran to 0.015 eV/Å, looser than the program's default, on 6 k-points with a Gaussian smearing of 0.25 eV. Each energy is a single point on 36 k-points, at a smearing of 0.15 eV, with a search for lower electronic states, extrapolated to no smearing. In those the program solves a few k-points and interpolates to the rest, which isn't its default, and the search's trials take a coarser mesh. The other cells' meshes are about as dense. The other methods are such single points on r²SCAN+rVV10's lowest structures, scaled to their own volume of Cu: rev-vdW-DF2 (390 eV, lengths × 1.0138) and RPBE+D4 (390 eV, lengths × 0.998). Neighbours are an element's atoms up to 1.25 times as far as its nearest. A segregation energy is a form's energy less that of the guest's lowest form in the perfect crystal, so a negative one means that the interface binds it. Whether the guest would dissolve or precipitate isn't tested.", "known_errors": "In our tests on 6 cases at interfaces, twice the area moved the lowest segregation energy by 0.04 eV on average (8% of the mean size, and at most 0.11 eV), and the change in the work of separation by 0.07 eV on average (8% of the mean size, and at most 0.18 eV). Harder searches on other potentials found a form over 0.05 eV lower, in the bulk or at the interface, in none of 20 random cases, and on the faces in 4 of 20. None of those tests had a compound wire or SiO2. ", "lab_check": "Too few measurements could be compared to pass or fail our segregation energies at interfaces. Against the only one, a loosely measured enthalpy at Al's interface with Al₂O₃, r²SCAN bound the guest too weakly, by 57% of the measured size.", "clean_interface": {"method": "r²SCAN+rVV10", "surface_cells_of_wire_and_partner": [12, 13], "angle_between_their_shortest_lattice_vectors_deg": 16.1, "wire_strain_percent": 0, "partner_principal_strains_percent": [-1.5, -1.5], "wire_thickness_A": 15.5, "partner_thickness_A": 6.6, "wire_atoms_in_a_full_layer": 12, "wire_atoms_added_at_the_interface": 0, "wires_outer_layers": [{"atoms": 12, "spacing_from_the_partners_first_layer_A": 3.26}], "pairs_across_the_interface": {"Cu-C": {"shortest_A": 3.28}}, "work_of_separation_J_m2": 0.49, "work_of_parting_one_layer_within_the_wire_J_m2": 3.25, "found_by": "learned potentials' searches over translations and the number of the wire's atoms, with the lowest forms relaxed in r²SCAN+rVV10. The orientation and termination were chosen, and the interface was kept sharp."}, "in_the_perfect_crystal": [{"form": "in place of Cu", "r²SCAN+rVV10": {"site_without_the_guest": {"neighbours": "12 Cu at a mean 2.52 Å", "Voronoi_volume_A3": 11.3}, "guest_to_neighbours_A": {"Cu": [2.56, 2.56, 2.56, 2.56, 2.56, 2.56, 2.56, 2.56, 2.56, 2.56, 2.56, 2.56]}, "guest_Voronoi_volume_A3": 11.9, "largest_move_of_the_host_A": 0.05, "guest_Bader_charge_e": -0.74}}], "at_the_interface": [{"form": "in place of Cu, 1.6 Å from the plane", "such_places_per_nm2": 4.56, "r²SCAN+rVV10": {"site_without_the_guest": {"neighbours": "9 Cu at a mean 2.51 Å and 8 C at a mean 3.70 Å", "Voronoi_volume_A3": 14.2}, "guest_to_neighbours_A": {"Cu": [2.55, 2.55, 2.55, 2.55, 2.55, 2.55, 2.56, 2.56, 2.57], "C": [3.43, 3.44, 3.54, 3.56, 3.66, 3.66, 4.08, 4.1, 4.26]}, "guest_Voronoi_volume_A3": 14.7, "largest_move_of_the_host_A": 0.08, "guest_Bader_charge_e": -0.68, "segregation_energy_eV": -0.19}}, {"form": "in place of Cu, 1.6 Å from the plane", "such_places_per_nm2": 4.56, "r²SCAN+rVV10": {"site_without_the_guest": {"neighbours": "9 Cu at a mean 2.51 Å and 8 C at a mean 3.69 Å", "Voronoi_volume_A3": 14.2}, "guest_to_neighbours_A": {"Cu": [2.55, 2.55, 2.55, 2.55, 2.55, 2.55, 2.57, 2.57, 2.57], "C": [3.32, 3.34, 3.59, 3.63, 3.85, 3.87, 3.87, 3.9]}, "guest_Voronoi_volume_A3": 14.7, "largest_move_of_the_host_A": 0.06, "guest_Bader_charge_e": -0.68, "segregation_energy_eV": -0.18}}, {"form": "in place of Cu, 1.6 Å from the plane", "such_places_per_nm2": 4.56, "r²SCAN+rVV10": {"site_without_the_guest": {"neighbours": "9 Cu at a mean 2.51 Å and 8 C at a mean 3.72 Å", "Voronoi_volume_A3": 14.2}, "guest_to_neighbours_A": {"Cu": [2.55, 2.55, 2.55, 2.55, 2.55, 2.55, 2.57, 2.57, 2.57], "C": [3.25, 3.38, 3.56, 3.67, 3.8, 3.89, 3.96]}, "guest_Voronoi_volume_A3": 14.7, "largest_move_of_the_host_A": 0.08, "guest_Bader_charge_e": -0.68, "segregation_energy_eV": -0.18}}, {"form": "in place of Cu, 1.6 Å from the plane (the roomiest site)", "such_places_per_nm2": 4.56, "r²SCAN+rVV10": {"site_without_the_guest": {"neighbours": "9 Cu at a mean 2.51 Å and 8 C at a mean 3.72 Å", "Voronoi_volume_A3": 14.2}, "guest_to_neighbours_A": {"Cu": [2.55, 2.55, 2.55, 2.55, 2.55, 2.55, 2.57, 2.57, 2.57], "C": [3.25, 3.39, 3.53, 3.69, 3.78, 3.91, 3.93, 4.02]}, "guest_Voronoi_volume_A3": 14.7, "largest_move_of_the_host_A": 0.05, "guest_Bader_charge_e": -0.68, "segregation_energy_eV": -0.18}}, {"form": "in place of Cu, 3.7 Å from the plane", "such_places_per_nm2": 4.56, "r²SCAN+rVV10": {"site_without_the_guest": {"neighbours": "12 Cu at a mean 2.51 Å", "Voronoi_volume_A3": 11.2}, "guest_to_neighbours_A": {"Cu": [2.55, 2.55, 2.55, 2.56, 2.56, 2.56, 2.56, 2.56, 2.56, 2.57, 2.57, 2.57]}, "guest_Voronoi_volume_A3": 11.9, "largest_move_of_the_host_A": 0.08, "guest_Bader_charge_e": -0.7, "segregation_energy_eV": 0.11}}, {"form": "in place of Cu, 3.7 Å from the plane", "such_places_per_nm2": 4.56, "r²SCAN+rVV10": {"site_without_the_guest": {"neighbours": "12 Cu at a mean 2.51 Å", "Voronoi_volume_A3": 11.2}, "guest_to_neighbours_A": {"Cu": [2.55, 2.55, 2.55, 2.56, 2.56, 2.56, 2.56, 2.56, 2.56, 2.57, 2.57, 2.57]}, "guest_Voronoi_volume_A3": 11.9, "largest_move_of_the_host_A": 0.08, "guest_Bader_charge_e": -0.7, "segregation_energy_eV": 0.11}}, {"form": "in place of Cu, 3.7 Å from the plane (the tightest site)", "such_places_per_nm2": 4.56, "r²SCAN+rVV10": {"site_without_the_guest": {"neighbours": "12 Cu at a mean 2.51 Å", "Voronoi_volume_A3": 11.2}, "guest_to_neighbours_A": {"Cu": [2.55, 2.55, 2.55, 2.56, 2.56, 2.56, 2.56, 2.56, 2.56, 2.57, 2.57, 2.57]}, "guest_Voronoi_volume_A3": 11.9, "largest_move_of_the_host_A": 0.08, "guest_Bader_charge_e": -0.7, "segregation_energy_eV": 0.11}}], "lowest_form": {"segregation_energy_eV": {"r²SCAN+rVV10": -0.19, "rev-vdW-DF2": -0.1, "RPBE+D4": -0.27}, "agreement": "The methods agree on the sign. In r²SCAN+rVV10, rev-vdW-DF2 and RPBE+D4 the interface binds the guest. They span 0.17 eV, or 63% of the largest."}, "cohesion": {"method": "The cell is parted between its two materials by 13 Å of vacuum, with a dipole correction, and relaxed. The change in the work of separation is the guest's energy on the faces less that in its lowest form at the interface (Rice and Wang's measure), so a positive one strengthens it and a negative one embrittles it. This is ideal brittle parting, with no plasticity, and it matters only as far as the guest gathers there. r²SCAN+rVV10 relaxed 4 of the potential's forms on the faces. The two materials stay joined at the cell's second interface.", "lab_check": "This sort missed its lab check, of the sign of a guest's effect on adhesion. With the guest in the lowest form that counted on either face, r²SCAN (in some cases r²SCAN+rVV10) had the right sign in 12 of 13 cases where it lowers a measured adhesion, and in 6 of 11 where it raises one (3 of 11 before we found values on oxides' faces unsound, and stopped counting them). With the guest kept on the wire's face those were 9 of 13 and 9 of 11. Most of the measurements are loose, and a bare face can be far more reactive than a real one.", "with_the_guest_on_the_face_of_the_wire": {"form": "in place of Cu, in the outermost plane of the face of Cu", "r²SCAN+rVV10": {"site_without_the_guest": {"neighbours": "9 Cu at a mean 2.51 Å"}, "guest_to_neighbours_A": {"Cu": [2.55, 2.55, 2.55, 2.55, 2.55, 2.55, 2.57, 2.57, 2.57]}, "largest_move_of_the_host_A": 0.06, "guest_Bader_charge_e": -0.7, "change_in_work_function_eV": 0.05, "segregation_energy_eV": -0.13}, "change_in_work_of_separation_eV_per_guest": {"r²SCAN+rVV10": 0.06, "rev-vdW-DF2": 0.04, "RPBE+D4": 0.09}, "at_this_coverage": {"r²SCAN+rVV10": {"J_m2": 0.01, "percent_of_the_clean_work": 3.0}}, "agreement": "In r²SCAN+rVV10 and RPBE+D4 it raises the work of separation of the interface. In rev-vdW-DF2 the value is within 0.05 eV of zero. They span 0.05 eV, or 56% of the largest."}, "with_the_guest_on_the_face_of_the_other_material": {"form": "added, 2.2 Å beyond the outermost plane of the face of C", "r²SCAN+rVV10": {"guest_to_neighbours_A": {"C": [2.08, 2.08]}, "largest_move_of_the_host_A": 0.3, "guest_Bader_charge_e": -0.01, "change_in_work_function_eV": -0.09, "segregation_energy_eV": 4.98}, "change_in_work_of_separation_eV_per_guest": {"r²SCAN+rVV10": 5.17, "rev-vdW-DF2": 4.67, "RPBE+D4": 5.03}, "at_this_coverage": {"r²SCAN+rVV10": {"J_m2": 1.26, "percent_of_the_clean_work": 256.7}}, "agreement": "The methods agree on the sign. In r²SCAN+rVV10, rev-vdW-DF2 and RPBE+D4 it raises the work of this parting, which isn't the easiest. They span 0.50 eV, or 10% of the largest."}}, "structure": {"about": "The lowest form at the interface, relaxed in r²SCAN+rVV10, in Å, from the guest outwards. The interface is normal to z.", "cell": [[7.552, 4.36, 0.0], [-7.552, 4.36, 0.0], [0.0, 0.0, 22.1]], "atoms": "Pt 0.00 0.00 0.00; Cu -1.27 -2.21 -0.03; Cu -2.55 0.00 -0.02; Cu 1.28 -2.21 -0.03; Cu 2.55 0.01 -0.03; Cu 1.28 2.21 -0.03; Cu -1.28 2.21 -0.03; Cu -1.27 0.74 -2.10; Cu 0.00 -1.47 -2.10; Cu 1.28 0.74 -2.10; C -0.18 -1.09 3.24; C -1.14 -0.08 3.24; C 1.18 -0.75 3.25; C -0.76 1.26 3.24; Cu -2.52 -1.45 -2.08; Cu 0.00 2.91 -2.08; Cu 2.52 -1.45 -2.08; C 1.57 0.59 3.25; C 0.60 1.60 3.24; C -0.56 -2.43 3.23; C -2.50 -0.42 3.22; C 2.15 -1.76 3.23; C -1.72 2.27 3.22; Cu -3.77 -2.18 -0.04; Cu 3.77 -2.17 -0.05; Cu 0.00 4.35 -0.04; Cu -1.26 -3.63 -2.08; Cu -3.77 0.73 -2.08; Cu 3.78 0.73 -2.08; Cu -1.26 -0.73 -4.14; Cu 0.00 1.45 -4.14; Cu 1.26 -0.73 -4.14; C 2.92 0.92 3.23; C 0.99 2.94 3.23; C -1.92 -2.76 3.22; C -2.89 -1.76 3.22; C 0.40 -3.43 3.22; C -3.47 0.59 3.22; C 1.76 -3.10 3.22; C -3.08 1.93 3.22; C 3.50 -1.42 3.22; Cu -5.03 0.00 -0.05; Cu 5.04 0.00 -0.05; Cu -2.52 1.45 -4.13; Cu 2.52 1.45 -4.13; Cu 0.00 -2.91 -4.13; C 3.89 -0.08 3.22; C 0.02 3.94 3.22; C 3.31 2.27 3.22; Cu -5.03 -1.45 -2.08; Cu 1.26 3.63 -4.13; Cu 5.04 -1.45 -2.08; Cu 3.77 -0.73 -4.13; Cu -3.78 -0.73 -4.13; Cu -2.52 -2.91 -4.13; Cu -1.26 3.63 -4.13; Cu 2.52 -2.91 -4.13; C -4.82 0.25 3.21; C 5.25 0.25 3.21; Cu 0.00 0.00 -6.19; C -5.21 -1.09 3.22; C 0.29 0.28 6.53; C -1.07 -0.06 6.52; Cu -6.29 0.73 -2.08; Cu 1.26 2.18 -6.18; Cu -2.52 0.00 -6.18; Cu 2.52 0.00 -6.18; Cu -1.26 2.18 -6.18; Cu -1.26 -2.18 -6.18; Cu 1.26 -2.18 -6.18; C 1.25 -0.73 6.53; C 0.67 1.62 6.53; C -1.46 -1.40 6.52; C -2.04 0.95 6.52; C 0.87 -2.07 6.53; C -0.49 -2.41 6.53; C 6.21 -0.75 3.22; C -0.29 2.62 6.53; C 2.61 -0.40 6.53; C 2.03 1.95 6.52; C -1.65 2.29 6.53; C 3.00 0.95 6.52; C -2.81 -1.74 6.51; C -3.39 0.61 6.51; C 1.84 -3.08 6.52; Cu 0.00 4.36 -6.18; Cu 3.77 -2.18 -6.18; Cu 3.78 2.18 -6.18; C -3.78 -0.73 6.51; C 3.58 -1.40 6.53; C -0.88 -3.75 6.53; C 0.09 3.97 6.53; C 4.35 1.28 6.52; Cu 5.03 0.00 -6.18; Cu -5.04 0.00 -6.18; C -4.36 1.62 6.52; C 4.93 -1.07 6.53; Cu -1.26 0.73 -8.24; Cu 1.26 0.73 -8.24; Cu 0.00 -1.45 -8.24; C -5.14 -1.07 6.51; C 5.32 0.28 6.53; Cu -2.52 -1.45 -8.23; Cu 0.00 2.91 -8.23; Cu 2.52 -1.45 -8.24; C -6.10 -0.06 6.52; Cu -3.78 0.73 -8.23; Cu 3.78 0.73 -8.23; Cu -5.03 -1.45 -8.23; Cu 5.03 -1.45 -8.23; Cu 0.00 0.00 9.78; Cu 2.51 0.00 9.78; Cu 1.25 -2.18 9.78; Cu -1.26 2.18 9.79; Cu 1.26 2.17 9.79; Cu -1.26 -2.18 9.79; Cu -2.52 0.00 9.79; Cu -0.01 1.45 -10.28; Cu -1.26 -0.73 -10.28; Cu 1.25 -0.73 -10.28; Cu -6.29 0.72 -8.23; Cu 6.29 0.73 -8.23; Cu 2.51 1.45 -10.28; Cu -2.52 1.45 -10.28; Cu 0.00 -2.91 -10.28; Cu 0.00 4.35 9.79; Cu 3.77 -2.18 9.79; Cu 3.77 2.18 9.79; Cu 1.25 3.63 -10.28; Cu -3.78 -0.73 -10.28; Cu 3.77 -0.73 -10.28; Cu -1.26 3.63 -10.28; Cu 5.03 0.00 9.79; Cu -5.04 -0.01 9.79; Cu 5.03 1.45 -10.28; Cu -5.04 1.45 -10.28"}, "run_times": ["r²SCAN+rVV10 stresses of the perfect crystal, for its lattice, in the DFT code (1 atoms): 5 s on 16 vCPUs (AMD EPYC).", "relaxations with the learned potential PET-MAD, which propose the guest's sites, 3 runs (108 to 136 atoms): 146 to 194 s each on 16 vCPUs (AMD EPYC).", "r²SCAN+rVV10 relaxation, 13 runs (108 to 136 atoms): 142 to 1,939 s each on 8 vCPUs (AMD EPYC, AMD EPYC 9755, Intel Xeon).", "r²SCAN+rVV10 single point, with a search for lower electronic states, in the DFT code, 12 runs (108 to 137 atoms): 571 to 2,228 s each on 16 vCPUs (AMD EPYC, AMD EPYC 9755, Intel Xeon, Intel Xeon Platinum 8488C).", "rev-vdW-DF2 stresses of the perfect crystal, for its lattice, in the DFT code (1 atoms): 6 s on 16 vCPUs (AMD EPYC).", "rev-vdW-DF2 single point, with a search for lower electronic states, in the DFT code, 2 runs (108 atoms): 532 to 1,336 s each on 8 vCPUs (AMD EPYC, Intel Xeon).", "RPBE+D4 stresses of the perfect crystal, for its lattice, in the DFT code (1 atoms): 6 s on 16 vCPUs (AMD EPYC).", "RPBE+D4 single point, with a search for lower electronic states, in the DFT code, 2 runs (108 atoms): 1,213 to 1,280 s each on 8 vCPUs (Intel Xeon).", "rev-vdW-DF2 single point, with a search for lower electronic states, in the DFT code, 2 runs (136 atoms): 312 to 761 s each on 16 vCPUs (AMD EPYC, Intel Xeon).", "RPBE+D4 single point, with a search for lower electronic states, in the DFT code, 2 runs (136 atoms): 367 to 414 s each on 16 vCPUs (Intel Xeon).", "r²SCAN+rVV10 relaxation, 6 runs (136 to 137 atoms): 340 to 2,247 s each on 16 vCPUs (AMD EPYC, Intel Xeon).", "r²SCAN+rVV10 single point, with a search for lower electronic states, in the DFT code (136 atoms): 54 s on one H100.", "rev-vdW-DF2 single point, with a search for lower electronic states, in the DFT code, 3 runs (136 to 137 atoms): 25 to 30 s each on one H100.", "RPBE+D4 single point, with a search for lower electronic states, in the DFT code, 3 runs (136 to 137 atoms): 24 s each on one H100."]}